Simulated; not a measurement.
{"formula": "CsNaNbCl6", "space_group": "P-31c", "property": "band gap", "method": {"name": "HSE06, without phonons or spin–orbit coupling", "program": "dft", "known_error": "In our one test on a magnet of a 4d or 5d metal HSE06's gap was about 2 eV wider than the measured one, and in 44 magnetic insulators of 3d metals it missed by 0.7 eV on average."}, "notes": ["An atomic sphere holds only a third to three quarters of a 4d or 5d ion's spin.", "The remaining notes are on the crystal's structure and ground state.", "r²SCAN+rVV10 can choose the wrong magnetic order, or give one to a crystal that really has none."], "caution": "The crystal's structure or ground state is in some doubt; see the notes after the results.", "structure": {"cell": {"a": 6.789, "c": 15.063}, "sites": [["Cs", "2b", 0, 0, 0], ["Na", "2c", "1/3", "2/3", 0.25], ["Nb", "2d", "2/3", "1/3", 0.25], ["Cl", "12i", 0.0362, 0.3843, 0.6557]], "relaxed_in": "r²SCAN+rVV10", "starting_structure": "a calculated one from the Alexandria database"}, "values": {"band_gap_eV": 1.61, "gap_type": "direct", "valence_top_at": "M", "conduction_bottom_at": "M", "least_direct_gap_eV": 1.61, "sizes_of_the_largest_moments_within_atomic_spheres_μB": {"Nb": 0.64}}, "ground_state": {"method": "r²SCAN+rVV10", "program": "dft", "energy_above_hull_meV_per_atom": 72, "band_gap_eV": 0.43, "magnetic_order": "ferromagnetic", "kind_of_order_is_decided_in_this_method": false}, "notes_on_the_results": {"notes": ["Both edges belong to the majority spin.", "The remaining notes are on the crystal's structure and ground state.", "The magnetic order is undecided, since the lowest states are too close to rank with confidence.", "The gap depends on the order: in r²SCAN+rVV10 and on the same k-points, another state, with opposed spins and no net moment, has a gap that is 0.05 eV wider.", "A distortion to a lower symmetry strains the crystal by up to 0.8% and shifts atoms by up to 0.04 Å, which is averaged out in the structure that is given."]}, "run_times": {"this_property": ["HSE06 single point with band energies (18 atoms, 12 k-points, bands at 3 k-points, spin-polarised): 44 s on 16 vCPUs (Intel Xeon)."]}}